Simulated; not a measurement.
{"material": "amorphous Al₁O₁.₂₉N₀.₁₄ on Si", "family": "amorphous insulators on silicon, germanium and other cubic channels", "design": {"channel": "Si", "host": "Al", "guest": null, "share": 0.2, "nitrogen": 0.1}, "what": "one periodic stack of amorphous Al₁O₁.₂₉N₀.₁₄ and Si(001), with two interfaces", "formula": "Al58N10O88Si88", "method": "A stack is periodic, with two abrupt interfaces on Si(001), and has no native oxide, interlayer, hydrogen or fixed charge. The insulator has just enough extra anions to take the electrons of the faces' cut bonds. The insulator was melted and quenched between the faces by the learned potential PET-MAD, with every mass set to 25 u, under restraints that keep the channel whole, its back bonds free of anions, the anions apart and the film unpolarised. Then r²SCAN relaxed it for up to about eight steps at one k-point, with the channel's inner planes held, and lined up the two sides by the potentials at their atoms. The insulator's edges are medians over 6 cells of the glass alone, which PET-MAD quenched and r²SCAN relaxed. They are from PBE0 with 1/ε∞ of exact exchange, in one snapshot of PET-MAD's zero-point and 300 K vibrations. The channel's edges are HSE06's at r²SCAN's lattice, with the valence edge raised as spin–orbit coupling raises r²SCAN's. The code is our DFT code, but for the channel's lattice and spin–orbit shift and the glass's ε∞, which are VASP's.", "check_against_measurements": {"summary": "This method failed its check, against internal photoemission from one group on 12 channels and photoemission from seven groups on silicon. Between channels, a change in the insulator's conduction edge over the channel's valence edge was 0.68 eV off (root mean square), where 0.5 was allowed and predicting no change gives 0.70. A change of insulator was 0.69 eV off for electrons, against 0.64, and 0.87 for holes, against 0.92. Without silica, both were about twice as far off as predicting no change. Against internal photoemission, the conduction edges of insulators other than silica lay 0.5 eV too low on silicon, on average, and 0.5 eV too high on germanium. Barriers for holes were 0.7 eV too high on average, and Al₂O₃'s and HfO₂'s on silicon 0.9 to 2.3 eV too high. Nine of the alloy channels weren't compared, SiGe among them. The channel's gap, which the barrier for electrons subtracts, is unchecked, as are the density, the permittivity and the bonds.", "properties": {}}, "caveats": ["The potential feels no long-range field, and it sets where the ions near the interface end up, and so the interface's dipole. Melting eight pairs again in r²SCAN moved their mean barriers by up to 0.7 eV, and the standard errors leave that out.", "A stack has a gap if r²SCAN gives it over 0.3 eV at its one k-point. The others are averaged in, and the mean is unsound if they are the majority.", "By our own rule, a cell is partly crystallised if its cations' strongest Bragg peak is over half a perfect crystal's. Glassy ones have 0.15 to 0.4 of it, and some lie between.", "The hybrid's gaps of these glasses can miss those of real films by about 2 eV either way. Silica's is 9.9 eV against a measured 8.9 (Afanas'ev and Stesmans, 2000)."], "why_null": "On silicon, melts by this potential put the conduction edges of Al₂O₃, AlN and ZrO₂ 0.9 to 1.7 eV below those from internal photoemission, so such melts' barriers are left null where the cations are mostly Al or mostly Zr.", "against_photoemission": "This very pair wasn't compared. In the check's Al₂O₃ on Si, the insulator's conduction edge over the channel's valence edge is 1.37 eV below the median of 4 series of measurements (whose values span 0.6 eV), and the barrier for holes is 1.87 eV above the median of 6 series of measurements (whose values span 1.0 eV). Nitrogen moves the valence edge, and this design may miss by another amount.", "this_stack": {"electron_barrier_ev": null, "hole_barrier_ev": null, "r2scan_gap_at_one_k_point_ev": 0.06}, "mean_of_all_stacks": {"electron_barrier_ev": null, "hole_barrier_ev": null, "percent_with_a_gap": 60.0}, "partly_crystallised": false, "strongest_bragg_peak_of_the_cations": 0.205, "mean_atom_of_the_channel_faces": {"bonds_to_insulator_anions": 1.875, "bonds_to_insulator_cations": 0.0, "bonds_along_the_face": 0.125, "share_with_under_four_bonds": 0.0}, "largest_force_left_ev_angstrom": 0.339, "quench_ps": 13.8, "structure_from_learned_potential": {"lattice_angstrom": [[10.88, 0.0, 0.0], [0.0, 10.88, 0.0], [0.0, 0.0, 33.123]], "sites_fractional": [["Si", 0.0279, 0.019, 0.4084], ["Si", 0.2123, 0.2404, 0.4205], ["Si", 0.9632, 0.4701, 0.4121], ["Si", 0.2604, 0.7675, 0.4128], ["Si", 0.4682, 0.9687, 0.4143], ["Si", 0.7663, 0.2579, 0.4162], ["Si", 0.5278, 0.5149, 0.4125], ["Si", 0.7176, 0.734, 0.4187], ["Si", 0.1157, 0.3711, 0.3719], ["Si", 0.3686, 0.1315, 0.3772], ["Si", 0.1317, 0.8771, 0.3677], ["Si", 0.3748, 0.6216, 0.3734], ["Si", 0.6331, 0.373, 0.3714], ["Si", 0.8742, 0.1234, 0.3714], ["Si", 0.616, 0.8695, 0.3722], ["Si", 0.865, 0.6285, 0.3748], ["Si", 0.9963, 0.2474, 0.3287], ["Si", 0.2557, 0.0066, 0.3292], ["Si", 0.9975, 0.7484, 0.3308], ["Si", 0.2478, 0.4979, 0.3312], ["Si", 0.4983, 0.2494, 0.332], ["Si", 0.7463, 0.9966, 0.3309], ["Si", 0.496, 0.7458, 0.3293], ["Si", 0.752, 0.501, 0.3294], ["Si", 0.125, 0.125, 0.2874], ["Si", 0.375, 0.375, 0.2874], ["Si", 0.125, 0.625, 0.2874], ["Si", 0.375, 0.875, 0.2874], ["Si", 0.625, 0.125, 0.2874], ["Si", 0.875, 0.375, 0.2874], ["Si", 0.625, 0.625, 0.2874], ["Si", 0.875, 0.875, 0.2874], ["Si", 0.0, 0.0, 0.2463], ["Si", 0.25, 0.25, 0.2463], ["Si", 0.0, 0.5, 0.2463], ["Si", 0.25, 0.75, 0.2463], ["Si", 0.5, 0.0, 0.2463], ["Si", 0.75, 0.25, 0.2463], ["Si", 0.5, 0.5, 0.2463], ["Si", 0.75, 0.75, 0.2463], ["Si", 0.125, 0.375, 0.2053], ["Si", 0.375, 0.125, 0.2053], ["Si", 0.125, 0.875, 0.2053], ["Si", 0.375, 0.625, 0.2053], ["Si", 0.625, 0.375, 0.2053], ["Si", 0.875, 0.125, 0.2053], ["Si", 0.625, 0.875, 0.2053], ["Si", 0.875, 0.625, 0.2053], ["Si", 0.0, 0.25, 0.1642], ["Si", 0.25, 0.0, 0.1642], ["Si", 0.0, 0.75, 0.1642], ["Si", 0.25, 0.5, 0.1642], ["Si", 0.5, 0.25, 0.1642], ["Si", 0.75, 0.0, 0.1642], ["Si", 0.5, 0.75, 0.1642], ["Si", 0.75, 0.5, 0.1642], ["Si", 0.125, 0.125, 0.1232], ["Si", 0.375, 0.375, 0.1232], ["Si", 0.125, 0.625, 0.1232], ["Si", 0.375, 0.875, 0.1232], ["Si", 0.625, 0.125, 0.1232], ["Si", 0.875, 0.375, 0.1232], ["Si", 0.625, 0.625, 0.1232], ["Si", 0.875, 0.875, 0.1232], ["Si", 0.0048, 0.9977, 0.0818], ["Si", 0.2517, 0.2487, 0.0809], ["Si", 0.9939, 0.5041, 0.0796], ["Si", 0.2496, 0.7505, 0.0829], ["Si", 0.4963, 0.0054, 0.0864], ["Si", 0.7506, 0.2497, 0.0827], ["Si", 0.5013, 0.5, 0.0813], ["Si", 0.751, 0.7484, 0.0808], ["Si", 0.1236, 0.3727, 0.0408], ["Si", 0.3862, 0.1243, 0.0417], ["Si", 0.1356, 0.8797, 0.0399], ["Si", 0.3749, 0.6271, 0.0417], ["Si", 0.6306, 0.3776, 0.0412], ["Si", 0.8729, 0.1177, 0.0431], ["Si", 0.6174, 0.8821, 0.0476], ["Si", 0.8654, 0.629, 0.0336], ["Si", 0.9699, 0.2671, 0.0034], ["Si", 0.3106, 0.9602, 0.0024], ["Si", 0.0276, 0.7381, 0.999], ["Si", 0.23, 0.5202, 0.0016], ["Si", 0.537, 0.2264, 0.001], ["Si", 0.7245, 0.0117, 0.0032], ["Si", 0.4629, 0.7966, 0.0078], ["Si", 0.7565, 0.4726, 0.99], ["Al", 0.5687, 0.2151, 0.5503], ["O", 0.5705, 0.6916, 0.7958], ["Al", 0.5047, 0.5903, 0.6954], ["Al", 0.3208, 0.0464, 0.8128], ["O", 0.5938, 0.9899, 0.9087], ["Al", 0.2521, 0.0823, 0.9156], ["O", 0.7639, 0.7789, 0.5593], ["O", 0.5057, 0.3243, 0.5855], ["O", 0.5992, 0.5826, 0.5682], ["Al", 0.8131, 0.9853, 0.6532], ["O", 0.4339, 0.6758, 0.8632], ["Al", 0.2608, 0.4594, 0.7164], ["Al", 0.3343, 0.8065, 0.8575], ["O", 0.0963, 0.0183, 0.9167], ["Al", 0.4816, 0.3137, 0.7267], ["O", 0.5092, 0.032, 0.686], ["O", 0.1688, 0.7242, 0.6577], ["O", 0.4483, 0.4667, 0.8094], ["O", 0.3427, 0.6018, 0.7068], ["N", 0.8974, 0.9727, 0.5287], ["O", 0.7019, 0.354, 0.6389], ["O", 0.7957, 0.7561, 0.7454], ["O", 0.996, 0.7869, 0.5986], ["Al", 0.2132, 0.1626, 0.7475], ["O", 0.7669, 0.9835, 0.6036], ["Al", 0.8376, 0.4839, 0.7435], ["O", 0.8416, 0.2236, 0.5828], ["O", 0.4071, 0.4574, 0.5236], ["Al", 0.8619, 0.2138, 0.8467], ["O", 0.9343, 0.7442, 0.6885], ["Al", 0.3924, 0.345, 0.4817], ["O", 0.9887, 0.3569, 0.5258], ["Al", 0.1125, 0.263, 0.8318], ["O", 0.5856, 0.7237, 0.71], ["O", 0.7183, 0.884, 0.6794], ["Al", 0.3034, 0.4017, 0.7929], ["Al", 0.2937, 0.5517, 0.5454], ["O", 0.9642, 0.5761, 0.7611], ["Al", 0.6846, 0.1156, 0.9246], ["Al", 0.5657, 0.8841, 0.7021], ["Al", 0.4548, 0.5201, 0.86], ["O", 0.1803, 0.4585, 0.6714], ["O", 0.4766, 0.8914, 0.8519], ["Al", 0.356, 0.0107, 0.7063], ["O", 0.1649, 0.6632, 0.8263], ["Al", 0.6303, 0.0942, 0.78], ["Al", 0.1039, 0.4022, 0.489], ["O", 0.34, 0.0733, 0.8697], ["Al", 0.3489, 0.3504, 0.9352], ["Al", 0.0189, 0.4984, 0.5576], ["Al", 0.8724, 0.7675, 0.8377], ["O", 0.2474, 0.8977, 0.82], ["Al", 0.5532, 0.446, 0.5472], ["N", 0.3198, 0.3124, 0.7425], ["O", 0.7675, 0.1384, 0.6685], ["O", 0.7525, 0.9202, 0.9648], ["Al", 0.7249, 0.5998, 0.9017], ["O", 0.5447, 0.8098, 0.6009], ["O", 0.7275, 0.4923, 0.7863], ["O", 0.1244, 0.6244, 0.9964], ["O", 0.8393, 0.613, 0.8595], ["O", 0.0073, 0.7939, 0.9548], ["N", 0.7086, 0.4822, 0.9406], ["O", 0.9776, 0.9356, 0.4438], ["Al", 0.8424, 0.2644, 0.6368], ["Al", 0.7717, 0.481, 0.8362], ["Al", 0.5046, 0.0579, 0.8686], ["O", 0.7109, 0.1932, 0.4565], ["Al", 0.0609, 0.1048, 0.6818], ["Al", 0.9579, 0.7391, 0.7426], ["N", 0.6505, 0.1343, 0.9807], ["O", 0.2069, 0.4992, 0.7642], ["O", 0.5287, 0.4712, 0.7337], ["O", 0.9963, 0.2028, 0.9616], ["Al", 0.2095, 0.5862, 0.6284], ["O", 0.339, 0.0528, 0.7573], ["O", 0.1174, 0.125, 0.4287], ["O", 0.2204, 0.0899, 0.6928], ["O", 0.1946, 0.7166, 0.4532], ["Al", 0.0834, 0.6538, 0.4832], ["O", 0.2477, 0.2349, 0.9266], ["Al", 0.0772, 0.8571, 0.9127], ["O", 0.1035, 0.4811, 0.6035], ["O", 0.1923, 0.1515, 0.8024], ["Al", 0.8906, 0.8808, 0.4816], ["O", 0.8718, 0.3779, 0.9965], ["O", 0.2265, 0.371, 0.8365], ["Al", 0.7635, 0.7205, 0.6887], ["Al", 0.6537, 0.8953, 0.5743], ["Al", 0.0227, 0.8035, 0.6486], ["O", 0.7622, 0.5542, 0.7032], ["O", 0.3117, 0.9937, 0.9553], ["O", 0.027, 0.5158, 0.456], ["O", 0.1342, 0.7358, 0.7405], ["N", 0.5304, 0.5403, 0.6461], ["N", 0.6394, 0.0648, 0.542], ["Al", 0.0595, 0.3859, 0.6448], ["O", 0.5043, 0.2777, 0.6746], ["N", 0.1451, 0.5432, 0.5224], ["Al", 0.6011, 0.1115, 0.4842], ["Al", 0.7672, 0.5, 0.6525], ["N", 0.332, 0.6145, 0.5934], ["Al", 0.543, 0.3802, 0.634], ["O", 0.9781, 0.7944, 0.7963], ["Al", 0.9847, 0.135, 0.9155], ["O", 0.5235, 0.7787, 0.9638], ["Al", 0.6189, 0.3715, 0.9004], ["O", 0.6632, 0.7462, 0.8976], ["O", 0.3703, 0.8522, 0.7033], ["O", 0.5899, 0.2119, 0.8953], ["Al", 0.4939, 0.6556, 0.6043], ["Al", 0.1155, 0.6177, 0.7796], ["O", 0.8486, 0.3306, 0.733], ["Al", 0.9248, 0.8273, 0.5539], ["O", 0.726, 0.827, 0.8258], ["O", 0.7618, 0.6535, 0.6351], ["O", 0.8689, 0.3638, 0.4308], ["O", 0.9794, 0.9714, 0.6633], ["O", 0.4684, 0.3045, 0.9676], ["O", 0.2811, 0.475, 0.9596], ["O", 0.7759, 0.3439, 0.8623], ["O", 0.6747, 0.3427, 0.5347], ["O", 0.2133, 0.8102, 0.891], ["O", 0.5961, 0.2012, 0.7398], ["Al", 0.1104, 0.8125, 0.8318], ["Al", 0.6308, 0.8563, 0.9352], ["O", 0.613, 0.9423, 0.755], ["O", 0.0397, 0.1521, 0.7348], ["Al", 0.5697, 0.5365, 0.7803], ["O", 0.5135, 0.1034, 0.8169], ["O", 0.4786, 0.4295, 0.4486], ["O", 0.7676, 0.8006, 0.4589], ["O", 0.5273, 0.0038, 0.4572], ["O", 0.6272, 0.5167, 0.8641], ["O", 0.3633, 0.868, 0.4275], ["O", 0.789, 0.1411, 0.7973], ["O", 0.9681, 0.2904, 0.8065], ["O", 0.0205, 0.2256, 0.6492], ["O", 0.9072, 0.4161, 0.6526], ["Al", 0.5781, 0.7657, 0.8482], ["Al", 0.6749, 0.8032, 0.7742], ["Al", 0.9104, 0.22, 0.7627], ["O", 0.9843, 0.8357, 0.8691], ["Al", 0.6132, 0.159, 0.6867], ["Al", 0.8078, 0.0741, 0.5584], ["O", 0.621, 0.6218, 0.4317], ["O", 0.8281, 0.1209, 0.8986], ["O", 0.4519, 0.4149, 0.8985], ["O", 0.0177, 0.2089, 0.8706], ["Al", 0.8334, 0.3575, 0.5478], ["N", 0.8578, 0.5092, 0.5699], ["Al", 0.2536, 0.7393, 0.704], ["N", 0.2327, 0.315, 0.4668], ["O", 0.9768, 0.7506, 0.5073], ["O", 0.4837, 0.2235, 0.5039], ["Al", 0.7543, 0.6332, 0.5806]]}, "structure_after_r2scan": {"lattice_angstrom": [[10.88, 0.0, 0.0], [0.0, 10.88, 0.0], [0.0, 0.0, 33.123]], "sites_fractional": [["Si", 0.0276, 0.0191, 0.4061], ["Si", 0.2146, 0.2408, 0.4182], ["Si", 0.9658, 0.4706, 0.4095], ["Si", 0.2603, 0.7683, 0.4101], ["Si", 0.4708, 0.9691, 0.412], ["Si", 0.7659, 0.2586, 0.4133], ["Si", 0.5271, 0.5147, 0.4102], ["Si", 0.7198, 0.7343, 0.4159], ["Si", 0.1183, 0.3724, 0.37], ["Si", 0.3709, 0.1326, 0.3759], ["Si", 0.1315, 0.8774, 0.3655], ["Si", 0.3743, 0.6215, 0.3715], ["Si", 0.632, 0.3729, 0.3693], ["Si", 0.8735, 0.1234, 0.3694], ["Si", 0.6184, 0.8707, 0.3705], ["Si", 0.868, 0.6298, 0.3732], ["Si", 0.9972, 0.2481, 0.3283], ["Si", 0.2569, 0.0076, 0.3289], ["Si", 0.9982, 0.7488, 0.3297], ["Si", 0.2482, 0.4984, 0.3301], ["Si", 0.4985, 0.2493, 0.331], ["Si", 0.7467, 0.9967, 0.3299], ["Si", 0.4966, 0.7465, 0.329], ["Si", 0.7528, 0.5016, 0.3291], ["Si", 0.125, 0.125, 0.2874], ["Si", 0.375, 0.375, 0.2874], ["Si", 0.125, 0.625, 0.2874], ["Si", 0.375, 0.875, 0.2874], ["Si", 0.625, 0.125, 0.2874], ["Si", 0.875, 0.375, 0.2874], ["Si", 0.625, 0.625, 0.2874], ["Si", 0.875, 0.875, 0.2874], ["Si", 0.0, 0.0, 0.2463], ["Si", 0.25, 0.25, 0.2463], ["Si", 0.0, 0.5, 0.2463], ["Si", 0.25, 0.75, 0.2463], ["Si", 0.5, 0.0, 0.2463], ["Si", 0.75, 0.25, 0.2463], ["Si", 0.5, 0.5, 0.2463], ["Si", 0.75, 0.75, 0.2463], ["Si", 0.125, 0.375, 0.2053], ["Si", 0.375, 0.125, 0.2053], ["Si", 0.125, 0.875, 0.2053], ["Si", 0.375, 0.625, 0.2053], ["Si", 0.625, 0.375, 0.2053], ["Si", 0.875, 0.125, 0.2053], ["Si", 0.625, 0.875, 0.2053], ["Si", 0.875, 0.625, 0.2053], ["Si", 0.0, 0.25, 0.1642], ["Si", 0.25, 0.0, 0.1642], ["Si", 0.0, 0.75, 0.1642], ["Si", 0.25, 0.5, 0.1642], ["Si", 0.5, 0.25, 0.1642], ["Si", 0.75, 0.0, 0.1642], ["Si", 0.5, 0.75, 0.1642], ["Si", 0.75, 0.5, 0.1642], ["Si", 0.125, 0.125, 0.1232], ["Si", 0.375, 0.375, 0.1232], ["Si", 0.125, 0.625, 0.1232], ["Si", 0.375, 0.875, 0.1232], ["Si", 0.625, 0.125, 0.1232], ["Si", 0.875, 0.375, 0.1232], ["Si", 0.625, 0.625, 0.1232], ["Si", 0.875, 0.875, 0.1232], ["Si", 0.0044, 0.9978, 0.0811], ["Si", 0.2508, 0.2488, 0.0805], ["Si", 0.9928, 0.5035, 0.0799], ["Si", 0.2506, 0.7494, 0.0823], ["Si", 0.4967, 0.006, 0.0851], ["Si", 0.7526, 0.2469, 0.0826], ["Si", 0.501, 0.4995, 0.081], ["Si", 0.7504, 0.7494, 0.0808], ["Si", 0.1182, 0.3708, 0.0408], ["Si", 0.3815, 0.1227, 0.0395], ["Si", 0.1345, 0.878, 0.0389], ["Si", 0.375, 0.6257, 0.0401], ["Si", 0.6308, 0.3738, 0.0415], ["Si", 0.8721, 0.1165, 0.041], ["Si", 0.6177, 0.8807, 0.046], ["Si", 0.8657, 0.6287, 0.034], ["Si", 0.9675, 0.2671, 0.0009], ["Si", 0.3092, 0.9538, 0.0014], ["Si", 0.0259, 0.736, 0.9983], ["Si", 0.2231, 0.5186, 0.0025], ["Si", 0.5377, 0.2234, 0.0008], ["Si", 0.7234, 0.0098, 0.001], ["Si", 0.4626, 0.7962, 0.0064], ["Si", 0.7573, 0.4742, 0.9923], ["Al", 0.5772, 0.2156, 0.5488], ["O", 0.5688, 0.6843, 0.791], ["Al", 0.5062, 0.5876, 0.694], ["Al", 0.316, 0.0352, 0.8103], ["O", 0.5992, 0.9924, 0.9035], ["Al", 0.2556, 0.0677, 0.9137], ["O", 0.7686, 0.7776, 0.5578], ["O", 0.5139, 0.3216, 0.5845], ["O", 0.602, 0.5835, 0.5668], ["Al", 0.823, 0.9836, 0.6513], ["O", 0.4287, 0.6545, 0.8578], ["Al", 0.2672, 0.4548, 0.7156], ["Al", 0.3225, 0.7773, 0.8505], ["O", 0.099, 0.0102, 0.9148], ["Al", 0.4916, 0.3091, 0.726], ["O", 0.5173, 0.0248, 0.6837], ["O", 0.173, 0.7152, 0.6563], ["O", 0.4577, 0.4483, 0.8068], ["O", 0.3455, 0.5984, 0.7067], ["N", 0.9021, 0.9708, 0.526], ["O", 0.7131, 0.3634, 0.6352], ["O", 0.7986, 0.752, 0.7439], ["O", 0.0009, 0.7837, 0.597], ["Al", 0.2232, 0.1597, 0.7448], ["O", 0.7755, 0.9832, 0.6013], ["Al", 0.8447, 0.4748, 0.7441], ["O", 0.8459, 0.2244, 0.5802], ["O", 0.4102, 0.4552, 0.5225], ["Al", 0.8786, 0.2064, 0.8444], ["O", 0.9394, 0.7392, 0.6873], ["Al", 0.3959, 0.3443, 0.4808], ["O", 0.9913, 0.3568, 0.5232], ["Al", 0.1242, 0.2576, 0.8314], ["O", 0.5934, 0.72, 0.7042], ["O", 0.7291, 0.8817, 0.6767], ["Al", 0.3091, 0.3915, 0.7914], ["Al", 0.2962, 0.5518, 0.5437], ["O", 0.9725, 0.5675, 0.7593], ["Al", 0.6903, 0.1203, 0.9211], ["Al", 0.5798, 0.8815, 0.701], ["Al", 0.4613, 0.5003, 0.8581], ["O", 0.1951, 0.45, 0.6683], ["O", 0.4681, 0.8673, 0.8474], ["Al", 0.3626, 0.0032, 0.704], ["O", 0.1866, 0.668, 0.8238], ["Al", 0.6436, 0.086, 0.7796], ["Al", 0.1068, 0.4005, 0.4873], ["O", 0.341, 0.0611, 0.8663], ["Al", 0.3373, 0.3451, 0.9359], ["Al", 0.0251, 0.4976, 0.5563], ["Al", 0.8695, 0.7592, 0.8396], ["O", 0.24, 0.8925, 0.8156], ["Al", 0.5555, 0.4449, 0.5478], ["N", 0.3278, 0.3076, 0.7395], ["O", 0.7727, 0.1377, 0.665], ["O", 0.7518, 0.9212, 0.9616], ["Al", 0.7172, 0.5944, 0.9023], ["O", 0.5483, 0.8101, 0.5981], ["O", 0.734, 0.4906, 0.7852], ["O", 0.1213, 0.6227, 0.9919], ["O", 0.8389, 0.6097, 0.8617], ["O", 0.0021, 0.79, 0.9537], ["N", 0.6924, 0.4927, 0.9448], ["O", 0.9751, 0.9343, 0.4404], ["Al", 0.8499, 0.2634, 0.6351], ["Al", 0.7716, 0.478, 0.8369], ["Al", 0.4994, 0.0223, 0.8635], ["O", 0.7102, 0.1925, 0.4529], ["Al", 0.0729, 0.0987, 0.679], ["Al", 0.9606, 0.7298, 0.7427], ["N", 0.6454, 0.1297, 0.9783], ["O", 0.2117, 0.4923, 0.7634], ["O", 0.5382, 0.4673, 0.7311], ["O", 0.0014, 0.1982, 0.9601], ["Al", 0.2215, 0.5797, 0.6276], ["O", 0.3433, 0.0446, 0.7547], ["O", 0.117, 0.127, 0.4243], ["O", 0.2327, 0.0882, 0.6886], ["O", 0.1912, 0.7165, 0.4494], ["Al", 0.0854, 0.652, 0.4814], ["O", 0.2545, 0.2205, 0.9241], ["Al", 0.0758, 0.8506, 0.9124], ["O", 0.1165, 0.4725, 0.6003], ["O", 0.2062, 0.1543, 0.7994], ["Al", 0.894, 0.8782, 0.48], ["O", 0.8713, 0.3767, 0.9886], ["O", 0.2336, 0.3705, 0.8357], ["Al", 0.7687, 0.7163, 0.6886], ["Al", 0.66, 0.8947, 0.5735], ["Al", 0.0287, 0.7967, 0.6475], ["O", 0.7767, 0.5483, 0.7021], ["O", 0.3119, 0.9793, 0.9534], ["O", 0.0298, 0.5137, 0.4532], ["O", 0.1352, 0.7294, 0.7393], ["N", 0.5155, 0.5376, 0.6436], ["N", 0.6467, 0.065, 0.539], ["Al", 0.0751, 0.3753, 0.642], ["O", 0.5197, 0.2737, 0.6735], ["N", 0.1495, 0.5418, 0.5192], ["Al", 0.6045, 0.1103, 0.4828], ["Al", 0.7902, 0.4984, 0.6521], ["N", 0.3327, 0.6219, 0.5896], ["Al", 0.5512, 0.3803, 0.6339], ["O", 0.9781, 0.7777, 0.7973], ["Al", 0.9896, 0.129, 0.9143], ["O", 0.5179, 0.7852, 0.9611], ["Al", 0.5816, 0.372, 0.925], ["O", 0.656, 0.7421, 0.8965], ["O", 0.3701, 0.8459, 0.6997], ["O", 0.6143, 0.2404, 0.8992], ["Al", 0.4937, 0.657, 0.6029], ["Al", 0.1229, 0.6131, 0.7796], ["O", 0.8582, 0.323, 0.7308], ["Al", 0.929, 0.8266, 0.5527], ["O", 0.7232, 0.8142, 0.8252], ["O", 0.7653, 0.6481, 0.6341], ["O", 0.8685, 0.3651, 0.4258], ["O", 0.9885, 0.9667, 0.6604], ["O", 0.4784, 0.3105, 0.9645], ["O", 0.2688, 0.4632, 0.9608], ["O", 0.8121, 0.3428, 0.8544], ["O", 0.6785, 0.3458, 0.5321], ["O", 0.206, 0.8033, 0.8861], ["O", 0.6025, 0.1925, 0.7393], ["Al", 0.1074, 0.8094, 0.833], ["Al", 0.6291, 0.8583, 0.933], ["O", 0.6239, 0.9358, 0.7526], ["O", 0.0506, 0.1452, 0.731], ["Al", 0.5759, 0.5274, 0.7793], ["O", 0.5275, 0.0866, 0.8158], ["O", 0.4758, 0.4297, 0.4457], ["O", 0.7702, 0.8001, 0.4559], ["O", 0.5316, 0.004, 0.4543], ["O", 0.6274, 0.5223, 0.861], ["O", 0.3641, 0.8688, 0.4233], ["O", 0.8024, 0.1289, 0.7932], ["O", 0.9887, 0.2735, 0.8024], ["O", 0.03, 0.2168, 0.645], ["O", 0.9237, 0.4107, 0.6493], ["Al", 0.5734, 0.743, 0.8468], ["Al", 0.6787, 0.796, 0.7742], ["Al", 0.921, 0.2109, 0.7604], ["O", 0.9804, 0.8334, 0.8688], ["Al", 0.621, 0.1517, 0.6868], ["Al", 0.8152, 0.0736, 0.5564], ["O", 0.621, 0.623, 0.427], ["O", 0.8361, 0.1136, 0.895], ["O", 0.4387, 0.4189, 0.9011], ["O", 0.0319, 0.1961, 0.8687], ["Al", 0.837, 0.3605, 0.5465], ["N", 0.8639, 0.5135, 0.5663], ["Al", 0.2553, 0.7344, 0.7037], ["N", 0.2359, 0.3146, 0.464], ["O", 0.9794, 0.7496, 0.5048], ["O", 0.4894, 0.223, 0.5021], ["Al", 0.757, 0.6322, 0.58]]}, "definitions": "The barrier for holes is the channel's valence edge less the insulator's, and that for electrons is the insulator's conduction edge less the channel's. By our own rule, the glass's valence edge passes over one filled level for every 20 anions, which in oxides usually puts it 0.2 to 0.7 eV under the highest, and with nitrogen can put it further. Its conduction edge passes over up to as many empty levels that are spread over fewer than ten atoms.", "run_times": ["r²SCAN and HSE06 on the channel's crystal in our DFT code (8 atoms): 26 s on 16 vCPUs (Intel Xeon).", "melt, quench and vibrations of the glass with PET-MAD, 6 runs (124 atoms): 1,336 to 3,092 s each on 4 vCPUs (AMD EPYC, Intel Xeon).", "r²SCAN relaxation of the glass in our DFT code, 6 runs (124 atoms): 96 to 401 s each on 16 vCPUs (AMD EPYC, Intel Xeon).", "levels of the glass in our DFT code, once with HSE06 and twice with dielectric-dependent PBE0, 6 runs (124 atoms): 102 to 258 s each on 16 vCPUs (AMD EPYC, Intel Xeon).", "melt and quench of the insulator on the channel with PET-MAD, 10 runs (244 atoms): 750 to 1,650 s each on 16 vCPUs (AMD EPYC, Intel Xeon).", "r²SCAN relaxation of the stack in our DFT code, 10 runs (244 atoms): 73 to 228 s each on 16 vCPUs (AMD EPYC, Intel Xeon)."]}